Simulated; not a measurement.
{"formula": "Er2MnC4", "space_group": "P-1", "property": "altermagnetism and spin splitting", "method": {"name": "r²SCAN", "program": "our DFT code", "known_error": "Its classing of a given order agreed with a second analysis for all 137 antiferromagnets in our tests, so it is as sure as the calculated order and structure."}, "notes": ["In the calculated order, spins are opposed in half of the Mn–Mn pairs at 2.52 Å. The real crystal's pattern can be another.", "The class leaves out the moments of the 4f electrons that are held in the core, and so holds only while those have no order of their own.", "The remaining notes are on the crystal's structure and ground state.", "Er is calculated as trivalent, with its 4f electrons held in the core, so their moment and levels are left out. Its PAW file is pslibrary's, regenerated with an added f projector that was set by agreement with VASP.", "r²SCAN can give a metal moments that are too large, or that the real one lacks, and can choose the wrong order."], "caution": "The crystal's structure or ground state is in some doubt; see the notes after the results.", "values": {"is_altermagnet_without_4f_moments": false, "largest_spin_moment_within_a_sphere_without_4f_moments_μB": 2.12}, "structure": {"cell": {"a": 5.041, "b": 6.511, "c": 6.533, "alpha": 71.17, "beta": 67.42, "gamma": 67.79}, "sites": [["Er", "2i", 0.1463, 0.2017, 0.0091], ["Er", "2i", 0.3512, 0.4898, 0.2997], ["Mn", "2i", 0.2481, 0.004, 0.5009], ["C", "2i", 0.0559, 0.7416, 0.5957], ["C", "2i", 0.1319, 0.5257, 0.7157], ["C", "2i", 0.3708, 0.7795, 0.9762], ["C", "2i", 0.4125, 0.906, 0.7616]], "relaxed_in": "r²SCAN", "starting_structure": "a calculated one from the Materials Project"}, "ground_state": {"method": "r²SCAN", "program": "our DFT code", "energy_above_hull_meV_per_atom": 20, "magnetic_order_without_4f_moments": "antiferromagnetic"}, "notes_on_the_results": {"notes": ["It isn't an altermagnet, since a translation takes one spin's atoms to the other's, which makes the two spins' bands the same at every k-point. None of the orders that were searched is one.", "The remaining notes are on the crystal's structure and ground state.", "The crystal's relaxation began in space group Ibam with 14 atoms in the primitive cell, and didn't keep that symmetry.", "Against the structure on which the magnetic orders were first compared, the lowest one's relaxation strains the crystal by up to 1.5% and shifts atoms by up to 0.13 Å."]}}